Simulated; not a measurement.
{"material": "amorphous SiO₂/largely crystalline HfO₂ with an oxide layer of 50% La and 50% Ta", "family": "dipole layers between amorphous silica and largely crystalline hafnia", "design": {"dopant": "La", "codopant": "Ta", "share": 50}, "added_cations_1e14_per_cm2": {"La": 3.63, "Ta": 3.63}, "method": "Learned potentials made this structure. NEP89 quenched the two films, and PET-MAD relaxed them, and then, with every mass set to 25 u, melted the middle of the stack at 5000 K, held it at 3200 K for 4.5 ps, cooled it to 1400 K in 9 ps and then to 100 K, and relaxed it. r²SCAN at 500 eV (PAW, Γ point, dipole correction) then relaxed it for up to 12 steps, towards 0.12 eV/Å. Atoms tagged 0 stayed where the potentials put them, and those tagged 2 moved as one body. The undoped stacks' and crystalline oxides' values were calculated beforehand in the DFT code, with the same PAW files. A threshold shift is the vacuum step of a blank, which is the same stack with a layer of HfO₂, less this stack's.", "check_against_measurements": "This method missed its check: for six elements, differences between mean shifts were 0.32 V off, where 0.25 was allowed and predicting no change gives 0.44. That supports a large change's direction, and not its size. The other quantities are unchecked.", "limits": "There is no silicon channel, gate metal or fixed charge, and the layer was put at the interface by hand. The potentials have no explicit long-range electrostatics. PET-MAD's energies favour large dipoles more than r²SCAN's do, so it probably exaggerates differences between layers. The slab's free faces can set its gap. The melt's height is fixed by an assumed volume for each oxide, which the added thickness mostly repeats.", "note": "This is one small glass. Its step scatters from glass to glass by 0.6 to 1.2 V, depending on the layer, so only the mean of many is a prediction. A state's shares are as the DFT code divides it among the atoms, and another division would give other shares.", "zero_of_the_shifts": "The blank only adds HfO₂ to HfO₂, which should shift nothing, yet its vacuum step lies 0.26 ± 0.05 V from that of the stack with no layer, for an unknown cause. So the zero of these shifts is unsure by about that much, and those from the blank were mostly more negative than the measured ones.", "threshold_shift_of_all_cells_V": {"mean": -0.384, "standard_error": 0.066, "cells": 128, "mean_from_the_stack_with_no_layer": -0.119}, "r2SCAN": {"vacuum_step_hafnia_less_silica_eV": -2.406, "slab_gap_eV": 3.632, "highest_filled_state_shares": {"Si": 0.04, "O": 0.92, "Hf": 0.0, "Ta": 0.0, "La": 0.04}, "lowest_empty_state_shares": {"Si": 0.0, "O": 0.39, "Hf": 0.61, "Ta": 0.0, "La": 0.0}, "threshold_shift_V": 0.879, "largest_force_left_eV_per_angstrom": 0.119, "dopants": {"La": {"effective_coordination_number": 4.93, "oxygen_bond_angstrom": 2.383, "share_of_its_oxygens_on_Si": 0.48, "share_of_its_oxygens_on_Hf": 0.48}, "Ta": {"effective_coordination_number": 4.54, "oxygen_bond_angstrom": 1.899, "share_of_its_oxygens_on_Si": 0.41, "share_of_its_oxygens_on_Hf": 0.29}}, "Si_O_Si_bridges": 40, "oxygens_on_one_Si": 16, "O_O_bonds": 0}, "structure_from_the_learned_potentials": {"cell_angstrom": [10.5, 10.5, 30.0], "elements": "Si Si O O Si O Si O Si Si O O O O O O Si O O Si O O Si O O O O O Si O O O O Si O O Si Si O O Si O Si Si O O Si Si O O O O O O Si O O O O O O O Si O O Si O Si Si O O Si O O O Hf Hf O Hf Hf O Hf Hf O O O O O O Hf O O O O O O O O O Hf Hf O O O Hf Hf O O O Hf O O O O Hf O Hf O O Hf Hf O Hf Hf Hf Hf O O O O O Hf O Hf O O O O O Hf O O O Hf O O O Ta O La O O O O Ta La O O O O Ta O Ta O La La O O", "tags": "101011110001111000100001101100000001100111100011101010011100011000010001112212221112122122111221222121121112122221211122121121211122221121211122111111111111111111111111", "positions_angstrom": [[1.187, 1.97, 12.401], [3.743, 7.962, 6.318], [5.933, 0.613, 13.905], [6.683, 7.696, 8.213], [5.853, 8.353, 11.239], [1.232, 7.756, 9.669], [8.505, 6.312, 15.437], [2.73, 5.624, 9.373], [7.82, 4.75, 7.371], [2.595, 2.684, 7.648], [5.491, 1.182, 6.485], [4.262, 8.181, 11.431], [8.588, 6.537, 13.873], [8.908, 4.675, 15.856], [6.094, 9.697, 10.363], [7.615, 5.301, 8.89], [2.109, 6.927, 8.628], [10.08, 1.79, 8.484], [6.367, 6.942, 10.607], [6.416, 6.373, 9.098], [4.412, 10.348, 8.447], [3.906, 3.559, 7.967], [4.159, 0.345, 6.91], [3.267, 9.192, 13.589], [0.726, 8.904, 14.504], [9.396, 4.462, 7.208], [2.649, 2.608, 12.054], [4.487, 1.256, 10.784], [6.806, 7.455, 6.602], [1.114, 6.364, 7.496], [6.284, 1.548, 8.981], [2.072, 2.208, 9.084], [2.573, 7.153, 5.466], [4.028, 4.717, 9.088], [5.128, 5.672, 8.435], [0.362, 1.848, 11.007], [10.453, 8.785, 9.538], [6.64, 1.864, 7.416], [7.368, 5.939, 6.346], [0.502, 2.861, 13.52], [3.144, 0.968, 16.536], [5.624, 4.308, 15.1], [1.908, 9.939, 14.046], [9.496, 8.738, 6.674], [3.752, 9.564, 6.018], [1.523, 3.654, 6.974], [4.135, 2.685, 11.462], [0.724, 1.351, 9.524], [4.406, 3.96, 10.487], [0.493, 5.216, 5.278], [2.024, 7.138, 12.428], [6.892, 3.44, 7.138], [3.026, 4.585, 15.08], [9.544, 8.254, 8.235], [1.056, 6.641, 5.904], [9.617, 8.668, 10.876], [0.74, 10.233, 9.384], [1.356, 0.407, 12.883], [3.296, 7.754, 7.883], [2.926, 1.389, 6.757], [8.011, 1.134, 7.018], [2.2, 0.421, 15.327], [8.372, 3.127, 16.134], [10.473, 7.84, 5.721], [5.292, 7.533, 5.986], [9.605, 1.288, 6.99], [10.063, 10.273, 6.608], [5.319, 0.436, 9.663], [0.107, 3.94, 6.27], [7.954, 8.522, 6.131], [10.096, 2.412, 5.882], [3.424, 7.76, 12.759], [3.46, 10.236, 17.592], [8.488, 9.444, 21.032], [1.877, 4.086, 22.905], [8.597, 0.585, 24.286], [6.912, 2.606, 19.333], [4.595, 7.591, 22.711], [3.35, 0.587, 24.296], [6.011, 2.336, 23.186], [8.718, 10.385, 18.676], [1.702, 9.235, 19.118], [1.72, 2.494, 19.177], [9.848, 4.089, 22.7], [0.526, 2.295, 21.014], [9.846, 0.588, 22.704], [4.646, 2.34, 24.663], [3.299, 9.535, 20.424], [4.596, 0.591, 22.708], [0.764, 5.837, 23.186], [9.542, 7.312, 16.286], [7.968, 4.444, 19.796], [8.523, 2.088, 20.498], [9.845, 7.588, 22.701], [1.876, 7.589, 22.906], [5.483, 8.977, 15.826], [9.894, 2.34, 24.66], [7.454, 9.338, 24.71], [7.454, 5.833, 24.715], [7.166, 9.326, 19.498], [6.011, 9.337, 23.188], [3.041, 6.009, 20.811], [1.324, 5.86, 17.257], [2.203, 2.337, 24.722], [9.639, 7.71, 20.65], [9.767, 0.504, 20.491], [3.008, 7.577, 18.822], [2.204, 9.338, 24.721], [0.547, 9.333, 20.991], [3.348, 7.587, 24.298], [7.126, 0.587, 22.895], [4.596, 4.094, 22.711], [1.876, 0.587, 22.908], [1.091, 8.976, 17.178], [0.763, 2.337, 23.19], [2.235, 2.114, 17.245], [4.203, 8.252, 17.18], [5.581, 5.928, 20.914], [9.895, 9.333, 24.661], [8.6, 7.584, 24.287], [9.626, 3.907, 20.626], [7.453, 2.335, 24.709], [4.596, 0.595, 20.634], [4.359, 7.598, 20.544], [0.762, 9.336, 23.189], [1.604, 5.822, 19.282], [7.126, 4.087, 22.896], [2.98, 7.477, 15.767], [0.331, 4.018, 19.022], [7.477, 2.503, 14.911], [7.123, 7.585, 22.902], [3.348, 4.087, 24.297], [9.895, 5.834, 24.658], [8.599, 4.084, 24.285], [0.141, 5.791, 20.969], [6.06, 0.653, 19.203], [4.646, 5.838, 24.672], [5.719, 2.437, 21.101], [2.203, 5.838, 24.717], [4.306, 4.226, 20.567], [7.066, 6.561, 16.083], [8.106, 7.486, 19.412], [4.648, 9.34, 24.667], [6.009, 5.835, 23.194], [7.464, 3.067, 17.458], [4.68, 6.223, 17.059], [3.28, 2.071, 20.361], [4.369, 5.741, 15.232], [4.443, 1.719, 15.852], [9.838, 10.346, 16.52], [0.717, 6.079, 14.63], [5.091, 2.89, 12.791], [6.581, 8.556, 12.687], [4.445, 6.794, 13.645], [6.535, 9.447, 14.357], [6.76, 5.84, 18.243], [5.456, 3.943, 18.998], [2.841, 4.208, 19.127], [5.777, 9.279, 21.089], [5.561, 8.09, 18.808], [1.011, 7.252, 16.017], [8.204, 9.732, 14.989], [5.621, 2.478, 14.541], [0.789, 0.594, 19.032], [0.898, 3.842, 15.488], [10.29, 7.382, 12.633], [9.698, 2.219, 16.301], [0.486, 7.597, 19.224]]}, "structure_after_r2SCAN": {"cell_angstrom": [10.5, 10.5, 30.0], "elements": "Si Si O O Si O Si O Si Si O O O O O O Si O O Si O O Si O O O O O Si O O O O Si O O Si Si O O Si O Si Si O O Si Si O O O O O O Si O O O O O O O Si O O Si O Si Si O O Si O O O Hf Hf O Hf Hf O Hf Hf O O O O O O Hf O O O O O O O O O Hf Hf O O O Hf Hf O O O Hf O O O O Hf O Hf O O Hf Hf O Hf Hf Hf Hf O O O O O Hf O Hf O O O O O Hf O O O Hf O O O Ta O La O O O O Ta La O O O O Ta O Ta O La La O O", "tags": "101011110001111000100001101100000001100111100011101010011100011000010001112212221112122122111221222121121112122221211122121121211122221121211122111111111111111111111111", "positions_angstrom": [[1.196, 1.942, 12.374], [3.743, 7.962, 6.318], [5.792, 0.551, 13.941], [6.683, 7.696, 8.213], [5.823, 8.354, 11.24], [1.22, 7.751, 9.673], [8.321, 6.319, 15.257], [2.728, 5.624, 9.377], [7.82, 4.75, 7.371], [2.595, 2.684, 7.648], [5.491, 1.182, 6.485], [4.232, 8.179, 11.443], [8.51, 6.505, 13.701], [8.709, 4.714, 15.755], [6.08, 9.691, 10.359], [7.615, 5.301, 8.89], [2.109, 6.927, 8.628], [10.08, 1.79, 8.484], [6.347, 6.946, 10.606], [6.416, 6.373, 9.098], [4.412, 10.348, 8.447], [3.906, 3.559, 7.967], [4.159, 0.345, 6.91], [3.222, 9.18, 13.621], [0.636, 8.911, 14.435], [9.396, 4.462, 7.208], [2.629, 2.636, 12.021], [4.477, 1.255, 10.782], [6.806, 7.455, 6.602], [1.114, 6.364, 7.496], [6.284, 1.548, 8.981], [2.072, 2.208, 9.084], [2.573, 7.153, 5.466], [4.028, 4.717, 9.088], [5.128, 5.672, 8.435], [0.347, 1.848, 10.996], [10.459, 8.802, 9.523], [6.64, 1.864, 7.416], [7.368, 5.939, 6.346], [0.511, 2.759, 13.551], [2.973, 1.027, 16.524], [5.538, 4.248, 15.136], [1.848, 9.932, 14.019], [9.496, 8.738, 6.674], [3.752, 9.564, 6.018], [1.523, 3.654, 6.974], [4.126, 2.685, 11.451], [0.727, 1.349, 9.515], [4.413, 3.96, 10.486], [0.493, 5.216, 5.278], [2.026, 7.09, 12.443], [6.892, 3.44, 7.138], [2.966, 4.684, 15.131], [9.544, 8.254, 8.235], [1.056, 6.641, 5.904], [9.609, 8.7, 10.855], [0.762, 10.234, 9.362], [1.411, 0.376, 12.799], [3.296, 7.754, 7.883], [2.926, 1.389, 6.757], [8.011, 1.134, 7.018], [2.061, 0.432, 15.311], [8.225, 3.188, 16.137], [10.473, 7.84, 5.721], [5.292, 7.533, 5.986], [9.605, 1.288, 6.99], [10.063, 10.273, 6.608], [5.316, 0.437, 9.663], [0.107, 3.94, 6.27], [7.954, 8.522, 6.131], [10.096, 2.412, 5.882], [3.4, 7.762, 12.774], [3.229, 10.319, 17.621], [8.202, 9.589, 20.989], [1.55, 4.231, 22.872], [8.269, 0.73, 24.254], [6.648, 2.754, 19.297], [4.268, 7.735, 22.678], [3.022, 0.732, 24.263], [5.683, 2.481, 23.153], [8.468, 10.507, 18.626], [1.454, 9.358, 19.079], [1.46, 2.613, 19.117], [9.52, 4.234, 22.668], [0.25, 2.418, 20.975], [9.519, 0.733, 22.672], [4.318, 2.485, 24.63], [3.032, 9.654, 20.408], [4.268, 0.736, 22.676], [0.436, 5.982, 23.154], [9.324, 7.3, 16.159], [7.71, 4.595, 19.783], [8.257, 2.229, 20.442], [9.517, 7.733, 22.668], [1.549, 7.734, 22.873], [5.32, 9.029, 15.909], [9.567, 2.484, 24.628], [7.127, 9.483, 24.677], [7.126, 5.978, 24.682], [6.898, 9.464, 19.456], [5.683, 9.482, 23.156], [2.783, 6.131, 20.777], [1.103, 5.976, 17.232], [1.876, 2.482, 24.689], [9.374, 7.847, 20.607], [9.488, 0.635, 20.42], [2.759, 7.689, 18.81], [1.877, 9.482, 24.688], [0.258, 9.477, 20.958], [3.021, 7.732, 24.265], [6.798, 0.732, 22.862], [4.268, 4.239, 22.678], [1.548, 0.732, 22.875], [0.841, 9.04, 17.148], [0.436, 2.482, 23.157], [2.067, 2.193, 17.212], [3.957, 8.325, 17.161], [5.318, 6.06, 20.933], [9.568, 9.478, 24.628], [8.272, 7.728, 24.254], [9.371, 4.042, 20.581], [7.125, 2.479, 24.677], [4.321, 0.72, 20.587], [4.103, 7.721, 20.505], [0.435, 9.481, 23.156], [1.35, 5.944, 19.239], [6.799, 4.232, 22.863], [2.789, 7.534, 15.765], [0.08, 4.148, 18.989], [7.386, 2.419, 14.957], [6.795, 7.73, 22.87], [3.021, 4.232, 24.264], [9.567, 5.979, 24.625], [8.271, 4.229, 24.253], [-0.131, 5.928, 20.953], [5.802, 0.798, 19.175], [4.318, 5.983, 24.64], [5.428, 2.583, 21.062], [1.875, 5.982, 24.684], [4.058, 4.37, 20.516], [6.821, 6.583, 15.807], [7.872, 7.637, 19.339], [4.32, 9.484, 24.634], [5.681, 5.98, 23.161], [7.292, 3.205, 17.452], [4.543, 6.319, 17.078], [2.994, 2.166, 20.302], [4.384, 5.758, 15.256], [4.303, 1.726, 15.87], [9.679, 10.473, 16.455], [0.593, 6.095, 14.578], [5.067, 2.878, 12.795], [6.523, 8.557, 12.698], [4.43, 6.838, 13.693], [6.383, 9.38, 14.398], [6.644, 5.974, 18.124], [5.235, 4.13, 18.96], [2.589, 4.323, 19.1], [5.505, 9.425, 21.058], [5.326, 8.188, 18.804], [0.812, 7.327, 15.925], [8.02, 9.734, 15.06], [5.529, 2.418, 14.548], [0.53, 0.71, 18.967], [0.811, 3.915, 15.436], [10.278, 7.241, 12.445], [9.585, 2.349, 16.388], [0.238, 7.723, 19.211]]}, "run_times": ["melt and quench of 2 cells with the learned potential PET-MAD, 64 runs (168 atoms): 2,310 to 6,753 s each on 4 vCPUs (AMD EPYC, Intel Xeon).", "r²SCAN relaxation, 128 runs (168 atoms): 128 to 709 s each on 16 vCPUs (AMD EPYC, Intel Xeon).", "HSE06 single point, 4 runs (168 atoms): 451 to 754 s each on 16 vCPUs (AMD EPYC)."]}